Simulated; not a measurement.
{"formula": "Lu2WO6", "space_group": "P2/c", "property": "Seebeck coefficient against doping and temperature", "of": {"carriers": "holes"}, "method": {"name": "Boltzmann equation at a constant relaxation time, on HSE06's bands with spin–orbit coupling, as our own script fitted them to its levels and r²SCAN's", "program": "The DFT code and BoltzTraP2 26.3.1", "known_error": "In our only tests with gaps over 1 eV in r²SCAN, on three oxides and TiCoSb, whose gaps reach 2.2 eV, it fell short of all 14 measured coefficients, typically by a third."}, "notes": ["BoltzTraP2 interpolated the bands from 81 k-points that symmetry leaves distinct, and misses further points near the edges by about 3 meV.", "Each mass is that of one parabolic band with as many holes and the same conductivity or Seebeck coefficient.", "The values without an axis are for grains of all orientations side by side. In so low a symmetry the axes are the conductivity's principal ones, which are found anew at each doping and temperature.", "While one sign of carrier conducts, the coefficient depends on how the relaxation time changes with energy, and not on its length. The second set of values has scattering in proportion to the density of states, which in doped crystals missed measurements by more, nearly always falling short, and sometimes had the wrong sign.", "Doping only moves the Fermi level in the static crystal's bands, which is crude at 10²¹ per cm³. Phonon drag and polarons are left out, and whether the crystal can be so doped or so heated isn't calculated.", "The remaining notes are on the crystal's structure and ground state.", "In a wide-gap oxide of Ti, V, Nb, Ta, Mo or W, the gap in r²SCAN is typically 0 to 15% below the measured edge of absorption, by our tests.", "With spin–orbit coupling a gap in r²SCAN is usually too narrow, so it needn't be nearer the real one than the gap without."], "caution": "Some of these results are doubtful; see the notes after them.", "structure": {"cell": {"a": 7.536, "b": 5.258, "c": 11.195, "beta": 104.74}, "sites": [["Lu", "2e", 0, 0.1833, 0.25], ["Lu", "2f", 0.5, 0.2395, 0.25], ["Lu", "4g", 0.2963, 0.3167, 0.9213], ["W", "4g", 0.2213, 0.2438, 0.6132], ["O", "4g", 0.012, 0.142, 0.8863], ["O", "4g", 0.1326, 0.3466, 0.4499], ["O", "4g", 0.2105, 0.4827, 0.2291], ["O", "4g", 0.2894, 0.036, 0.7744], ["O", "4g", 0.3476, 0.0332, 0.0696], ["O", "4g", 0.4396, 0.4588, 0.604]], "relaxed_in": "r²SCAN", "starting_structure": "a measured one from the Crystallography Open Database"}, "values": {"net_doping_per_cm3": [1e+18, 1e+19, 1e+20, 1e+21], "seebeck_coefficient_microvolt_per_K": {"300 K": [662, 465, 272, 113], "600 K": [777, 579, 382, 194], "900 K": [834, 635, 437, 243]}, "seebeck_coefficient_with_scattering_by_density_of_states_microvolt_per_K": {"300 K": [570, 372, 179, 15], "600 K": [692, 494, 296, 108], "900 K": [758, 560, 362, 168]}, "seebeck_coefficient_by_axis_microvolt_per_K": {"best conducting": {"300 K": [643, 445, 251, 87], "600 K": [749, 551, 353, 164], "900 K": [801, 603, 404, 209]}, "second": {"300 K": [736, 538, 345, 170], "600 K": [828, 629, 432, 237], "900 K": [873, 675, 477, 281]}, "third": {"300 K": [655, 457, 262, 98], "600 K": [770, 572, 375, 188], "900 K": [830, 632, 434, 241]}}, "conductivity_over_relaxation_time_1e18_per_ohm_m_s": {"300 K": [0.0073, 0.072, 0.67, 4.1], "600 K": [0.003, 0.03, 0.29, 2.5], "900 K": [0.0019, 0.019, 0.19, 1.7]}, "conductivity_over_relaxation_time_by_axis_1e18_per_ohm_m_s": {"best conducting": {"300 K": [0.014, 0.14, 1.3, 6.7], "600 K": [0.0048, 0.047, 0.46, 3.6], "900 K": [0.0026, 0.026, 0.26, 2.2]}, "second": {"300 K": [0.0041, 0.041, 0.4, 3.6], "600 K": [0.0028, 0.028, 0.28, 2.6], "900 K": [0.0022, 0.022, 0.22, 2.1]}, "third": {"300 K": [0.0037, 0.037, 0.34, 1.9], "600 K": [0.0014, 0.014, 0.14, 1.2], "900 K": [0.00089, 0.0089, 0.088, 0.79]}}, "fermi_level_below_the_valence_band_top_eV": {"300 K": [-0.14, -0.08, -0.02, 0.05], "600 K": [-0.37, -0.25, -0.13, 0.0], "900 K": [-0.61, -0.44, -0.26, -0.07]}, "conductivity_mass_in_electron_masses": {"300 K": [3.9, 3.9, 4.2, 6.9], "600 K": [9.4, 9.4, 9.6, 11], "900 K": [15, 15, 15, 17]}, "seebeck_mass_in_electron_masses": {"300 K": [3.7, 3.7, 3.8, 4.2], "600 K": [4.5, 4.5, 4.5, 4.5], "900 K": [4.6, 4.6, 4.6, 4.6]}, "highest_power_factor_over_relaxation_time_1e10_W_per_m_K2_s": {"300 K": 6.2, "600 K": 9.3, "900 K": 10}, "doping_at_that_power_factor_per_cm3": {"300 K": 4e+20, "600 K": 1e+21, "900 K": 1e+21}, "seebeck_coefficient_at_that_power_factor_microvolt_per_K": {"300 K": 177, "600 K": 194, "900 K": 243}, "gap_of_these_bands_eV": 4.67}, "ground_state": {"method": "r²SCAN", "program": "dft", "energy_above_hull_meV_per_atom": 0, "magnetic_order": "none"}, "notes_on_the_results": {"notes": ["The bands are r²SCAN's, corrected by a fit to HSE06's own levels at 48 k-points. Near the edges the fit misses a point that is left out of it by about 19 meV, on average.", "The bands have a gap of 4.67 eV, against a gap of 3.38 eV in r²SCAN with spin–orbit coupling.", "Within 0.3 eV of their top, the valence bands have maxima at Γ (one valley), at the zone-boundary point k = (0.5, 0.5, 0) (one valley, 0.07 eV lower), at Γ (one valley, 0.07 eV lower), at a point near k = (0.25, 0, 0.31) (2 valleys, 0.14 eV lower) and further off at other points. Here k is in the reciprocal axes of the conventional cell. Near the valence band's top the fit misses one of HSE06's own levels by 56 meV, so a valley there may be only the fit's, and the holes' masses and coefficients may be well off. Valleys with a barrier of under 15 meV between them count as one.", "The highest power factor is sought among the dopings of 10¹⁷ to 10²¹ per cm³ that give the coefficient the carriers' own sign, and leave the Fermi level within 0.5 eV of the gap. At 600 and 900 K it is still rising at one of those limits.", "The remaining notes are on the crystal's structure and ground state.", "Learned potentials relaxed some other structures of this formula and put them higher, and DFT didn't calculate them, so one may still be lower.", "The ground state's band edges weren't searched for again with spin–orbit coupling, so its gap with that may be too wide."]}, "run_times": {"this_property": ["r²SCAN+SOC single point with band energies, 5 runs (36 atoms, 24 k-points): from 28 s (bands at 6 k-points) to 69 s (bands at 30 k-points) on 16 vCPUs (AMD EPYC), summing to 4.7 min.", "Gaussian-process model of a hybrid's correction to the bands, 4 runs: 1 to 3 s each on 4 vCPUs (AMD EPYC), summing to 7 s.", "HSE06+SOC single point with band energies, 7 runs (36 atoms, 12 k-points, bands at 6 k-points, light settings): 7.4 to 9.7 min each on 8 vCPUs (AMD EPYC), summing to 58 min.", "BoltzTraP2, band interpolation and Boltzmann transport (36 atoms, 53 bands, 81 irreducible k-points): 6 s on 4 vCPUs (AMD EPYC).", "BoltzTraP2, band interpolation and search for valleys (36 atoms, 53 bands, 81 irreducible k-points): 2 s on 4 vCPUs (AMD EPYC).", "Together these used 8.9 vCPU-hours."]}}